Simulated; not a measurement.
{"formula": "Hf4In5Al2", "space_group": "P2/m", "property": "Bader charges", "method": {"name": "r²SCAN, with Bader's analysis of the density", "program": "our DFT code", "known_error": "In our tests on over 100 crystals, our DFT code's and VASP's mean charges of an element differed by 0.01 e in the median, and by about 0.3 e at most, in perchlorates, where our DFT code's match a calculation with all the electrons."}, "notes": ["Sites are numbered by element in the order of the structure's list, and are given only where an element's atoms differ by 0.05 e or more.", "A Bader charge is not an oxidation state: in a salt it's usually smaller, and in an alloy it also counts how the atoms share the space.", "Our own script averages the atoms' charges, and gives any maximum of the density on a bond between two like atoms of a non-metal or metalloid to those atoms.", "Electrons between the atoms, as in an electride, count as an atom's unless the density has a maximum there.", "The values leave out spin–orbit coupling."], "structure": {"cell": {"a": 7.576, "b": 3.129, "c": 9.644, "beta": 94.43}, "sites": [["Hf", "2m", 0.2379, 0, 0.5561], ["Hf", "2m", 0.3264, 0, 0.1241], ["In", "1b", 0, 0.5, 0], ["In", "2n", 0.0609, 0.5, 0.3088], ["In", "2n", 0.3223, 0.5, 0.8425], ["Al", "2n", 0.4391, 0.5, 0.3686]], "relaxed_in": "r²SCAN", "starting_structure": "a calculated one from the Alexandria database"}, "values": {"mean_charges_e": {"Hf": 0.94, "In": -0.58, "Al": -0.43}, "charges_of_unlike_sites_e": {"In1": -0.44, "In2": -0.62, "In3": -0.62}, "mean_basin_volumes_Å3": {"Hf": 17.8, "In": 24.2, "Al": 17.9}}, "ground_state": {"method": "r²SCAN", "program": "our DFT code", "energy_above_hull_meV_per_atom": 45, "magnetic_order": "none"}, "run_times": {"this_property": ["Our DFT code, r²SCAN single point with Bader charges (11 atoms, 400 k-points): 30 s on 16 vCPUs (Intel Xeon)."]}}